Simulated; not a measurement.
{"formula": "LaIrCuGa5", "space_group": "Imm2", "property": "optical response and colour of a metal", "method": {"name": "r²SCAN", "program": "dft", "known_error": "In our tests on 21 metals, its reflectance near 633 nm missed the measured one by 4 percentage points in the median, but by 19 to 28 in copper, TiN and AuAl₂, and in an earlier test by 38 in VN."}, "notes": ["The spectrum is that of independent particles, without local fields or spin–orbit coupling. The free electrons' damping isn't calculated, but taken as 0.1 eV. The transitions between bands are smeared by 0.1 eV, and their lifetimes, which would smooth peaks and dips, are left out.", "A reflectance is a flat surface's at normal incidence, and the colour is that of its mirror reflection in daylight. They and ε are means over polarisations. The film is free-standing and has that mean ε, and the sunlight is AM1.5G. The sphere is far smaller than the wavelength, and a value for a range is a mean over photon energy.", "r²SCAN misplaces the f levels of La, so the transitions from or to them are unreliable.", "The lowest plasmon is taken as the first energy at which ε₁ rises through zero with an ε₂ under 2, or under 5 if that zero is sharp. The strongest peak of energy loss can lie far higher. Over 8 eV ε₁ often grazes zero, so the plasmon can be many eV wide, and another zero could have counted. Its energy hasn't been tested against measurement."], "values": {"unscreened_plasma_energy_of_free_electrons_eV": 4.41, "least_unscreened_plasma_energy_over_polarisations_eV": 3.77, "polarisation_of_plasmon_and_onset": "along a", "lowest_plasmon_eV": 14.14, "interband_onset_eV": null, "reflectance_percent": {"450 nm": 54, "550 nm": 56, "633 nm": 57, "650 nm": 57}, "permittivity_at_633_nm": {"ε1": -1.5, "ε2": 23}, "interband_ε2": {"0.5 eV": 72, "0.75 eV": 54, "1 eV": 44, "1.25 eV": 32, "1.5 eV": 23, "2 eV": 23, "3 eV": 14, "5 eV": 8.6}, "plasmonic_quality_−ε1/ε2_at_633_nm": 0.07, "colour_CIELAB": {"L*": 80, "a*": 0, "b*": 2, "C*": 2}, "sunlight_absorbed_by_an_opaque_piece_percent": 39, "daylight_through_a_10_nm_film_percent": 21, "width_of_hyperbolic_range_eV": 0.0, "absorption_of_a_small_sphere_in_water_um2_per_um3": {"400 to 700 nm": 15, "700 to 1350 nm": 5.0}, "mean_interband_ε2_from_800_to_2500_nm": 43}, "structure": {"cell": {"a": 4.095, "b": 7.054, "c": 9.932}, "sites": [["La", "2a", 0, 0, 0], ["Ir", "2b", 0, 0.5, 0.2247], ["Cu", "2b", 0, 0.5, 0.7486], ["Ga", "2b", 0, 0.5, 0.9822], ["Ga", "4d", 0, 0.1934, 0.3475], ["Ga", "4d", 0, 0.1924, 0.6459]], "relaxed_in": "r²SCAN", "starting_structure": "a calculated one from the Open Quantum Materials Database"}, "ground_state": {"method": "r²SCAN", "program": "dft", "energy_above_hull_meV_per_atom": 57, "magnetic_order": "none"}, "notes_on_the_results": {"notes": ["The free electrons' plasma energy is 4.41 eV (4.8 along a, 3.8 along b and 4.6 along c). The plasmon is given for light polarised along a, where the crystal conducts best. With the transitions between bands, the lowest plasmon lies at 14.14 eV, where that polarisation's ε₁ rises through zero and ε₂, with the free electrons' part, is 0.54.", "For light polarised along a, the ε₂ of the transitions between bands is already over 1 at 0.3 eV, the lowest energy that is looked at, so no onset is given. A clear window, in which it stays under 1 just above the plasmon, is looked for only where the plasmon lies under 5 eV.", "At 633 nm, by axis, ε is −3.6 + 24i along a, −1.2 + 22i along b and 0.17 + 23i along c. Depending on the polarisation, it reflects 60% along a, 56% along b and 56% along c, a contrast of 4 points.", "The absorption of a small sphere of it in water has no strong, clear peak between 0.5 and 5 eV, but rises to 61 μm² per μm³ by 5 eV. The sphere's plasmon needs ε₁ near −3.5 and a small ε₂.", "From 2.12 eV to 3.16 eV, ε₁ is negative for one polarisation and positive for another, and that is the widest of several such stretches. But to count as hyperbolic it has to be larger in size than ε₂ in both, and no such range is 0.05 eV wide. Within that stretch it comes nearest at 3.00 eV, where ε is −3.8 + 13i along a, 0.93 + 17i along b and −2.8 + 13i along c."]}, "run_times": {"this_property": ["r²SCAN single point with independent-particle optics (8 atoms, 432 k-points, 216-point k-mesh for the optics, 117 bands, k·p interpolation between the k-points): 71 s on 4 vCPUs (AMD EPYC)."]}}